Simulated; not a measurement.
{"formula": "MgZnSe2", "space_group": "P-4m2", "property": "a dopant's or impurity's charge states, levels and formation energy", "of": {"defect": "Cu on Zn's site"}, "series": ["Guests on Zn's site in MgZnSe2 (P-4m2)", "Cu on Zn's site in different crystals"], "results": {"r²SCAN+rVV10": {"method": {"name": "r²SCAN+rVV10 supercell at one k-point, searched from several starting structures in PBEsol, corrected for its size, and set against HSE06's band edges, with the energies of the states that are stable or nearly so from a larger supercell of 96 atoms", "program": "VASP 6.6.1 for the supercells and the alignment of the band edges, and our DFT code for the host's permittivities, gap in HSE06 and competing phases, with our own scripts for the search, the relaxations and the size correction", "known_error": "As it's run here, against 45 measured levels of 3d metals on a site (19 in Si or Ge), this method was 0.21 eV off on average, or 17% of the gap (101% at worst), and mostly too high, where guessing mid-gap is 24% off. Any that it didn't find in the gap (8) count as at its edge. That missed our pass mark, since it often mistook the change from one guest to another. As it's run here, 30 levels of 3d metals were 0.19 eV from measured ones on average, or 22% of their mean depth, and mostly too high. Any that it didn't find in the gap (1) count as at its edge. The tests of the method as it's run here weren't blind: the calculation, and our rules for which values count, were refined after results on those cases had been seen, though nothing was fitted to them. With earlier builds and no larger supercell, a blind test passed our mark on 28 levels of Ti to Cu, nearly all in tetrahedral semiconductors, whose depths were 0.18 eV from measured ones on average (21% of the mean depth), though both in gaps of over 3.5 eV were 0.8 eV too high. Formation energies were checked only for 8 interstitial 3d metals in Si, and were 0.43 eV (16%) from measured ones on average, and mostly too low.", "formation_energies": "They are VASP's, all raised by 0.04 eV, which is our DFT code's difference from it on single points at a charge of −1, each with its own elements. That is because VASP's PAW files here are lighter."}, "values": {"host_band_gap_in_HSE06_eV": 2.94, "stable_charges": [1, 0, -1], "transition_levels": [{"charges": "+1/0", "above_valence_band_eV": 0.38, "below_conduction_band_eV": 2.57}, {"charges": "0/-1", "above_valence_band_eV": 1.14, "below_conduction_band_eV": 1.81}], "formation_energy_with_fermi_level_at_valence_band_top_eV": {"+1": 0.42, "0": 0.8, "-1": 1.93}, "formation_energy_with_fermi_level_in_mid_gap_eV": 0.46, "growth_for_these_energies": {"favours_the_defect": "most", "chemical_potentials_from_elements_at_0_K_eV": {"Cu": -0.31, "Zn": -1.59}, "in_equilibrium_with": ["the phases into which the crystal would decompose, in its place", "solid CuSe from our own calculations", "solid ZnSe from the Materials Project"]}, "unpaired_electrons": {"+1": 2, "0": 1, "-1": 0}}, "bader_charges": {"method": "Bader's partition of r²SCAN+rVV10's density in our DFT code, on VASP's structures and spins, in units of e. They are usually much smaller than formal charges.", "by_the_cell's_charge": {"+1": {"guest": 0.61, "atom_that_it_replaces": 0.85, "nearest_neighbours": [{"element": "Se", "count": 4, "mean_charge": -1.1, "in_the_perfect_crystal": -1.25}]}, "0": {"guest": 0.59, "atom_that_it_replaces": 0.85, "nearest_neighbours": [{"element": "Se", "count": 4, "mean_charge": -1.19, "in_the_perfect_crystal": -1.25}]}, "−1": {"guest": 0.41, "atom_that_it_replaces": 0.85, "nearest_neighbours": [{"element": "Se", "count": 4, "mean_charge": -1.28, "in_the_perfect_crystal": -1.25}]}}}, "second_code": {"method": "Our DFT code repeated the stable states in r²SCAN+rVV10 as single points on VASP's structures and spins, with its own PAW files and its own energies of the elements. It then searched each for a lower electronic state, with the spin free and the atoms held. The structures, the band edges, any change in a larger supercell and any hydrogen-like estimate are taken from the first calculation, so those aren't checked.", "levels_above_valence_band": {"(+1/0)": {"VASP_eV": 0.38, "dft_eV": 0.38, "difference_as_percent_of_the_gap": 0.2}, "(0/−1)": {"VASP_eV": 1.14, "dft_eV": 1.16, "difference_as_percent_of_the_gap": 0.9}}, "formation_energy_from_the_elements_in_mid_gap": {"VASP_eV": 1.7, "dft_eV": 1.74, "difference_as_percent": 2.5}, "search_by_charge": {"+1": "It found no state more than 0.05 eV lower.", "0": "It found no state more than 0.05 eV lower.", "−1": "It found no state more than 0.05 eV lower."}}, "g0w0": {"method": "Our DFT code ran G₀W₀ from r²SCAN, without spin–orbit coupling, on the host's own cell, with a k-mesh of 4×4×3, and on the defect's closed shells, with the supercell's 48 sites and one k-point. A closed shell's quasiparticle gives the level with the atoms held, and our own code corrects that for the cell's size, taking its charge as a point. VASP's energy of the relaxation that follows is added where an electron leaves, and subtracted where one arrives. A level that takes several electrons at once is the mean of its steps. These levels weren't converged in the cell's size or checked against measurements, and a d or f level can depend strongly on the functional from which G₀W₀ starts.", "host's_gap_eV": 3.52, "levels": {"(0/−1)": {"r²SCAN+rVV10's_level_as_percent_of_HSE06's_gap": 39, "G₀W₀'s_level_above_its_valence_band_eV": 1.56, "as_percent_of_its_gap": 44, "steps": [{"from_charge": -1, "to_charge": 0, "G₀W₀'s_level_with_the_atoms_held_eV": 1.39, "r²SCAN+rVV10's_relaxation_energy_eV": 0.21, "change_in_a_larger_supercell_eV": -0.04}]}}}}, "HSE06": {"method": {"name": "HSE06 supercell at one k-point, with the atoms relaxed from where r²SCAN+rVV10 left them after a search in PBEsol, and corrected for its size, with r²SCAN+rVV10's changes of energy in a larger supercell of 96 atoms", "program": "Our DFT code, after the semilocal runs in VASP 6.6.1, with our own scripts for the search, the relaxations and the size correction", "known_error": "As it's run here, against 45 measured levels of 3d metals on a site (19 in Si or Ge), this method was 0.18 eV off on average, or 16% of the gap (101% at worst), where guessing mid-gap is 24% off. Any that it didn't find in the gap (7) count as at its edge. That missed our pass mark, since it often mistook the change from one guest to another. As it's run here, 30 levels of 3d metals were 0.18 eV from measured ones on average, or 21% of their mean depth. Any that it didn't find in the gap (5) count as at its edge. The tests of the method as it's run here weren't blind: the calculation, and our rules for which values count, were refined after results on those cases had been seen, though nothing was fitted to them."}, "values": {"host_band_gap_eV": 2.94, "stable_charges": [1, 0, -1], "transition_levels": [{"charges": "+1/0", "above_valence_band_eV": 0.03, "below_conduction_band_eV": 2.91}, {"charges": "0/-1", "above_valence_band_eV": 1.01, "below_conduction_band_eV": 1.93}], "capture_of_a_carrier": {"charge_before": 0, "captures": "electron", "zero_phonon_line_eV": 1.93, "relaxation_energy_eV": 0.26, "mean_phonon_energy_meV": 31, "huang_rhys_factor": 8.3, "classical_barrier_to_nonradiative_capture_eV": 2.7, "emission_peak_if_radiative_eV": 1.67, "emission_width_at_300_K_eV": 0.29}}}, "DD-RSH-CAM": {"method": {"name": "DD-RSH-CAM supercell at one k-point, with the atoms relaxed from where r²SCAN+rVV10 left them after a search in PBEsol, and also from where the other hybrid did, and corrected for its size, with r²SCAN+rVV10's changes of energy in a larger supercell of 96 atoms", "program": "Our DFT code, after the semilocal runs in VASP 6.6.1, with our own scripts for the search, the relaxations and the size correction", "known_error": "As it's run here, against 42 measured levels of 3d metals on a site (19 in Si or Ge), this method was 0.23 eV off on average, or 19% of the gap (89% at worst), where guessing mid-gap is 24% off. Any that it didn't find in the gap (7) count as at its edge. That missed our pass mark, since it often mistook the change from one guest to another. It gave no value for 3 more. As it's run here, 27 levels of 3d metals were 0.44 eV from measured ones on average, or 51% of their mean depth. We count that as a miss. Any that it didn't find in the gap (7) count as at its edge. It gave no value for 3 more, which may be the harder ones. The tests of the method as it's run here weren't blind: the calculation, and our rules for which values count, were refined after results on those cases had been seen, though nothing was fitted to them."}, "values": {"stable_charges": null, "transition_levels": null}}}, "formation_energy_from_the_elements_in_mid_gap": {"about": "The guest comes from its element at 0 K, and any atom that it replaces returns to its own, so no compound limits their chemical potentials. The Fermi level is in the middle of HSE06's gap, and each method has its own lowest charge there. The elements have r²SCAN's structures and magnetic orders in each method, but for weak moments and moves worth under 0.05 eV, and any change that r²SCAN found in a larger supercell is added in each. Unless it's noted otherwise, the r²SCAN and rev-vdW-DF2 values are VASP's, shifted by our DFT code's difference from it on single points in r²SCAN. The HSE06 value comes from the same code and supercells as its levels, with no dispersion forces. The rev-vdW-DF2 value comes from single points in VASP on r²SCAN's structures and spins, at each charge within 0.5 eV of the lowest in r²SCAN. HSE06's and rev-vdW-DF2's formation energies haven't been checked against measurements.", "r²SCAN+rVV10": {"program": "VASP, shifted towards our DFT code", "charge": -1, "energy_eV": 1.74}, "HSE06": {"program": "our DFT code", "charge": -1, "energy_eV": 1.54, "by_charge_with_fermi_level_at_valence_band_top_eV": {"+1": 1.97, "0": 2.0, "−1": 3.01}}, "rev-vdW-DF2": {"program": "VASP, shifted towards our DFT code", "charge": -1, "energy_eV": 1.57}, "agreement": {"on_the_sign": "they agree", "spread_eV": 0.2, "spread_as_percent_of_the_mean_size": 12}}, "explaining_quantities": {"about": "These are for the first supercell, and the charges that came out stable, except those whose energy is only an estimate. Each functional relaxes from the last one's structure, and stops once it's predicted to gain under 8 meV more (16 in r²SCAN, after its first step), so distances may be a few hundredths of an Å off its own minimum, or still the last one's. One k-point can split bonds that should be equal, by as much as 6% for a soft centre in a narrow gap, and so a splitting of that size doesn't show a real distortion. A guest's move off its site may be false too. Orbitals are Kohn–Sham ones at the supercell's one k-point, which misses the band edges, and count from that functional's own valence-band top with no correction for the cell's charge, so they aren't transition levels. The nearest atoms needn't all be bonded.", "host_band_edges_on_r²SCAN+rVV10's_structure_with_the_mean_potentials_aligned": {"r²SCAN+rVV10": {"valence_band_top_eV": 0.0, "conduction_band_bottom_eV": 2.42}, "HSE06": {"valence_band_top_eV": -0.35, "conduction_band_bottom_eV": 2.6}}, "host_static_permittivity_in_r²SCAN_principal_values": [7.8, 8.1, 8.1], "r²SCAN+rVV10": {"moments_and_shares": "within VASP's atomic spheres", "nearest_atoms_of_the_replaced_atom_Å": {"Se": [2.47, 2.47, 2.47, 2.47]}, "by_charge": {"+1": {"nearest_atoms_Å": {"Se": [2.41, 2.41, 2.41, 2.42]}, "guest_off_its_site_Å": 0.02, "largest_move_of_a_host_atom_Å": 0.07, "the_cell's_moment_μB": 2, "moment_on_the_guest_μB": 0.46, "highest_filled_orbital": {"eV": -0.16, "percent_on_the_guest": 32}, "lowest_empty_orbital": {"eV": 0.06, "percent_on_the_guest": 32}}, "0": {"no_atom_moved_in_this_functional": true, "nearest_atoms_Å": {"Se": [2.41, 2.41, 2.42, 2.43]}, "guest_off_its_site_Å": 0.03, "largest_move_of_a_host_atom_Å": 0.07, "the_cell's_moment_μB": 1, "moment_on_the_guest_μB": 0.38, "highest_filled_orbital": {"eV": 0.12, "percent_on_the_guest": 40}, "lowest_empty_orbital": {"eV": 0.36, "percent_on_the_guest": 49}}, "-1": {"no_atom_moved_in_this_functional": true, "nearest_atoms_Å": {"Se": [2.42, 2.43, 2.43, 2.43]}, "guest_off_its_site_Å": 0.02, "largest_move_of_a_host_atom_Å": 0.06, "the_cell's_moment_μB": 0, "highest_filled_orbital": {"eV": 1.03, "percent_on_the_guest": 75}, "lowest_empty_orbital": {"eV": 3.48, "percent_on_the_guest": 1}}}}, "HSE06": {"moments_and_shares": "Hirshfeld's and Voronoi's, in our DFT code", "nearest_atoms_of_the_replaced_atom_Å": {"Se": [2.47, 2.47, 2.47, 2.47]}, "by_charge": {"+1": {"nearest_atoms_Å": {"Se": [2.4, 2.4, 2.41, 2.42]}, "guest_off_its_site_Å": 0.03, "largest_move_of_a_host_atom_Å": 0.08, "the_cell's_moment_μB": 2, "moment_on_the_guest_μB": 0.5, "highest_filled_orbital": {"eV": -0.26, "percent_on_the_guest": 0}, "lowest_empty_orbital": {"eV": 0.43, "percent_on_the_guest": 24}}, "0": {"nearest_atoms_Å": {"Se": [2.43, 2.43, 2.44, 2.45]}, "guest_off_its_site_Å": 0.03, "largest_move_of_a_host_atom_Å": 0.08, "the_cell's_moment_μB": 1, "moment_on_the_guest_μB": 0.51, "highest_filled_orbital": {"eV": -0.12, "percent_on_the_guest": 8}, "lowest_empty_orbital": {"eV": 1.08, "percent_on_the_guest": 49}}, "-1": {"nearest_atoms_Å": {"Se": [2.45, 2.45, 2.46, 2.46]}, "guest_off_its_site_Å": 0.01, "largest_move_of_a_host_atom_Å": 0.05, "the_cell's_moment_μB": 0, "highest_filled_orbital": {"eV": 0.61, "percent_on_the_guest": 42}, "lowest_empty_orbital": {"eV": 4.07, "percent_on_the_guest": 1}}}}, "DD-RSH-CAM": {"moments_and_shares": "Hirshfeld's and Voronoi's, in our DFT code", "nearest_atoms_of_the_replaced_atom_Å": {"Se": [2.48, 2.48, 2.48, 2.48]}, "by_charge": {"+1": {"is_settled": false, "nearest_atoms_Å": {"Se": [2.4, 2.46, 2.5, 2.52]}, "guest_off_its_site_Å": 0.1, "largest_move_of_a_host_atom_Å": 0.08, "the_cell's_moment_μB": 2, "moment_on_the_guest_μB": 0.92, "highest_filled_orbital": {"eV": -0.21, "percent_on_the_guest": 0}, "lowest_empty_orbital": {"eV": 0.54, "percent_on_the_guest": 3}}, "0": {"is_settled": false, "nearest_atoms_Å": {"Se": [2.44, 2.49, 2.49, 2.5]}, "guest_off_its_site_Å": 0.01, "largest_move_of_a_host_atom_Å": 0.04, "the_cell's_moment_μB": 1, "moment_on_the_guest_μB": 0.92, "highest_filled_orbital": {"eV": -0.25, "percent_on_the_guest": 2}, "lowest_empty_orbital": {"eV": 4.27, "percent_on_the_guest": 74}}, "-1": {"is_settled": false, "nearest_atoms_Å": {"Se": [2.47, 2.48, 2.48, 2.48]}, "guest_off_its_site_Å": 0.01, "largest_move_of_a_host_atom_Å": 0.05, "the_cell's_moment_μB": 0, "highest_filled_orbital": {"eV": 0.33, "percent_on_the_guest": 20}, "lowest_empty_orbital": {"eV": 4.89, "percent_on_the_guest": 1}}}}}, "structure": {"host": {"relaxed_in": "r²SCAN+rVV10", "relaxed_by": "our DFT code", "cell": {"a": 4.081, "c": 5.816}, "sites": [["Mg", "1a", 0, 0, 0], ["Zn", "1c", 0.5, 0.5, 0.5], ["Se", "2g", 0, 0.5, 0.2628]], "starting_structure": "an ordered model of a disordered alloy, made by putting other elements into a structure from the Materials Project or the Crystallography Open Database and relaxing it with the learned potential PET-OMat"}, "defect_in_r²SCAN+rVV10": {"supercell_vectors_Å": [[-4.081, -8.161, -5.816], [4.081, -8.161, 5.816], [-8.161, 4.081, 5.816]], "the_16_nearest_atoms_from_the_guest_by_charge_Å": {"+1": [["Se", 1.98, -0.03, -1.37], ["Se", -1.98, -0.02, -1.38], ["Se", 0.0, 1.98, 1.38], ["Se", -0.02, -2.0, 1.36], ["Zn", 4.04, -0.02, 0.03], ["Zn", 0.01, 4.04, -0.02], ["Zn", -4.05, -0.02, 0.01], ["Zn", -0.01, -4.07, -0.03], ["Mg", 2.03, 2.02, -2.92], ["Mg", -2.03, 2.03, -2.93], ["Mg", 2.04, -2.04, 2.93], ["Mg", 2.05, 2.02, 2.94], ["Mg", -2.05, 2.02, 2.94], ["Mg", -2.02, -2.07, -2.94], ["Mg", -2.07, -2.04, 2.93], ["Mg", 2.04, -2.07, -2.93]], "0": [["Se", -2.01, -0.02, -1.33], ["Se", 2.02, -0.01, -1.33], ["Se", 0.02, 1.97, 1.41], ["Se", 0.0, -1.98, 1.41], ["Zn", 0.01, 4.02, 0.02], ["Zn", 0.01, -4.03, 0.02], ["Mg", -2.03, 2.0, -2.88], ["Zn", -4.06, -0.01, 0.0], ["Mg", 2.05, 2.0, -2.88], ["Zn", 4.07, 0.0, 0.0], ["Mg", 2.05, -2.02, -2.89], ["Mg", -2.04, -2.03, -2.89], ["Mg", -2.03, 2.02, 2.92], ["Mg", -2.04, -2.04, 2.93], ["Mg", 2.05, -2.04, 2.93], ["Mg", 2.05, 2.04, 2.93]], "-1": [["Se", 0.0, -2.0, 1.35], ["Se", -2.01, 0.02, -1.37], ["Se", 2.01, 0.01, -1.36], ["Se", -0.01, 2.02, 1.35], ["Zn", 0.01, -4.04, 0.03], ["Mg", -2.01, -2.02, 2.87], ["Mg", 2.01, -2.03, 2.87], ["Zn", -4.05, 0.02, -0.06], ["Zn", 4.05, 0.01, -0.05], ["Mg", -2.05, -1.99, -2.88], ["Mg", 2.05, -1.99, -2.88], ["Mg", 2.0, 2.07, 2.87], ["Zn", -0.01, 4.06, 0.03], ["Mg", -2.01, 2.07, 2.87], ["Mg", 2.05, 2.02, -2.88], ["Mg", -2.04, 2.03, -2.88]]}}}, "notes": {"on all the methods": ["Charges from +3 to −3 were calculated, in a supercell of 48 atoms whose images lie 10.8 Å apart. There, at one mean-value k-point, away from Γ, VASP relaxed 52 defect structures with PBEsol, and then, with r²SCAN+rVV10, the best at each charge that the defect held. A relaxation stops, often at its first step in the second functional, once it is predicted to gain under 4 meV more in the first or 8 meV in the second (16 after its first step), and that gain is counted. One that runs out of steps may have up to 50 meV left. The size correction (after Kumagai and Oba) uses a static permittivity of 7.8 to 8.1 by axis. Of the structures in PBEsol, 24 began from random distortions, at charges of +2, +1, 0 and −1. Where PBEsol left other forms near the best there, the lowest few were relaxed in r²SCAN+rVV10 too. Last, two in PBEsol began from the best structure of a nearby charge. That stage found no clearly lower state that is counted.", "Every value leaves out spin–orbit coupling, which in r²SCAN+rVV10 narrows the host's gap by 0.12 eV (5%).", "The host was relaxed with its symmetry kept. On a coarser k-mesh that both codes took, VASP's gap with the supercell's PAW files differs from our DFT code's in HSE06 by −0.015 eV (−0.5%), and in DD-RSH-CAM by −0.023 eV (−0.6%).", "DD-RSH-CAM's share of exact exchange comes from the electronic permittivity in r²SCAN, and wasn't made self-consistent. Fitted to the screening in the random-phase approximation on r²SCAN's bands, its inverse range is 1.19 Å⁻¹.", "The search can still miss a lower structure. In 91 settled defects of a random sample, twelve further random starting structures at each charge that they held lowered the least energy at some Fermi level by over 0.1 eV in 11, in r²SCAN's first supercell. The median of those falls was 0.4 eV (17% of the gap), and the largest 1.9 eV. Counting unstable charges too, 27 of 424 states fell by over 0.1 eV. This record's values include no such further random structures.", "To scale any error here, 0.1 eV is 3.4% of this crystal's gap in HSE06. The tests and other runs of ours that the methods' notes cite mostly used earlier builds of the programs."], "on r²SCAN+rVV10": ["Aligned by the mean electrostatic potential, HSE06's valence-band top lies 0.35 eV below r²SCAN+rVV10's, and its conduction-band bottom 0.18 eV above r²SCAN+rVV10's, whose gap is 2.42 eV with the supercell's settings. Unless it is said below, a deep level stays put while those edges move, so its depth changes by that edge's shift.", "With r²SCAN+rVV10, VASP also relaxed the states that are stable or nearly so in a larger supercell, of 96 atoms whose images lie 14.2 Å apart, and corrected them likewise. That changed their energies by −0.10 eV at +1, +0.02 eV at 0 and −0.02 eV at −1. One more state was run in that cell, but at a charge of +2, a carrier that was held in the first cell didn't stay localised there by our test, which can be too strict, so its energy is less sure. The results include those changes, while the structures and the relaxation that follows a capture are the first cell's. Any other charge takes the change of the nearest one that was repeated. Counting from the valence-band top, the first cell alone gave (+1/0) at 0.26 eV; (0/−1) at 1.18 eV. A still larger cell might move (+1/0) by up to as much again, either way.", "At a charge of −1, it has 4 Se at 2.43 Å, where Zn had 4 Se at 2.46 Å. At a charge of 0, with one unpaired electron and 48% of the atoms' spin on one Cu, it has 4 Se at 2.42 Å, where Zn had 4 Se at 2.46 Å. At a charge of +1, with two unpaired electrons and 31% of the atoms' spin on one Cu, it has 4 Se at 2.41 Å, where Zn had 4 Se at 2.46 Å.", "These energies put the crystal 29 meV per atom above its competing phases of other formulas, which is within the functional's error, so it is taken as level with them, which narrows the chemical potentials' range or fixes them.", "Of that relaxation, 0.11 eV is the correction for the cell's size, mostly for the ions' polarisation beyond it. The motion and its forces are only those within the cell. By the forces that set off that motion, the phonons' mean energy is 31 meV, and so the Huang–Rhys factor is 6.3. That makes the band 0.19 eV wide at half its height in the cold, and 0.25 eV at 300 K. The two states' parabolas cross 3.3 eV up, which is the classical barrier to capture without light. Any error in HSE06's gap passes into these energies. Stiff modes rule the phonons' mean energy, so the Huang–Rhys factor is a lower bound. This isn't the light of a transition within Cu's own d or f shells, which wasn't calculated. In our tests of an earlier version of this method in GaN, emission peaks were 0.15 to 0.9 eV too low, or 4 to 26% of its gap.", "Where Cu has a partly filled d or f shell, its levels are less sure, since r²SCAN misplaces such a shell.", "These numbers aren't settled, and are only for information. With the Fermi level at the valence-band top, the formation energy came out at 2.42 eV at a charge of +3 and 0.70 eV at +2.", "With the Fermi level less than 1.01 eV below the conduction-band bottom its energy is below zero, so it would form until it had pushed the Fermi level back.", "HSE06 often makes so wide a gap too narrow, by a few tenths of an eV or, in the widest, by over 2 eV, so levels may lie further from one edge or both than is given, and one just inside the true gap may be missed. The edges' error also passes into the formation energies of charged states, and of those with a shallow or localised carrier.", "The chemical potentials rest on energies at 0 K in r²SCAN+rVV10, by our DFT code, of the elements, the host and any competing phases, each relaxed within its symmetry and searched for lower magnetic states in small cells. Those phases were picked from lists of known and predicted crystals by earlier calculations and learned potentials' estimates, so one may have been missed. Unmeasured cells that seem to be only the host with a little of the guest weren't counted.", "The formation energy depends only on the difference between the two chemical potentials, and other pairs may give the same.", "Only the nearest neighbours are listed, so longer bonds may be left out."], "on HSE06": ["Our DFT code then relaxed the perfect cell and five of the defect's structures in HSE06, on the same lattice but without dispersion forces. The perfect cell's atoms moved by up to 0.01 Å, which gained 0.00 eV, and the defect's structures were given the same moves beforehand. The valence-band top and the gap of 2.94 eV are HSE06's by our DFT code for the crystal's own cell, whose atoms were relaxed likewise, but on a k-mesh and with its symmetry kept. That hardly changed the gap.", "At each structure's end our DFT code searched for a lower electronic state, with the net spin free. The atoms were held in that search, so it can miss a state that is lower only once they have moved. For the states that count it found none more than 0.03 eV lower.", "With r²SCAN+rVV10, VASP also relaxed the states that are stable or nearly so in a larger supercell, of 96 atoms whose images lie 14.2 Å apart, and corrected them likewise. That changed their energies by −0.10 eV at +1, +0.02 eV at 0 and −0.02 eV at −1. One more state was run in that cell, but at a charge of +2, a carrier that was held in the first cell didn't stay localised there by our test, which can be too strict, so its energy is less sure. HSE06 wasn't run in that cell, and its energies at those charges are given the same changes. A still larger cell might move a level by up to as much again, either way. Any other charge takes the change of the nearest one that was repeated.", "As the Fermi level rises through the gap, the defect's charge goes from +1 to 0, then −1. (+1/0) lies 0.03 eV above the valence-band top and 2.91 eV below the conduction-band bottom. (0/−1) lies 1.01 eV above the valence-band top and 1.93 eV below the conduction-band bottom.", "Counting from the valence-band top, the study from r²SCAN+rVV10's energies, in the same gap, has (+1/0) at 0.38 eV; (0/−1) at 1.14 eV.", "At a charge of −1, it has 4 Se at 2.45 Å, where Zn had 4 Se at 2.47 Å. At a charge of 0, with one unpaired electron and 50% of the atoms' spin on one Cu, it has 4 Se at 2.44 Å, where Zn had 4 Se at 2.47 Å. At a charge of +1, with two unpaired electrons and 73% of the atoms' spin on one Cu and four Se, it has 4 Se at 2.41 Å, where Zn had 4 Se at 2.47 Å.", "The defect's own relaxation in HSE06 gained 0.05 eV at +3, 0.03 eV at +2, 0.02 eV at +1, 0.01 eV at 0 and 0.01 eV at −1.", "At a charge of 0 the defect can capture an electron from the conduction-band bottom, which frees 1.93 eV. The atoms then move, by 1.7 amu^½ Å in mass-weighted distance, and give 0.26 eV to phonons, so the emission peaks at 1.67 eV. Of that relaxation, 0.12 eV is the correction for the cell's size, mostly for the ions' polarisation beyond it. The motion and its forces are only those within the cell. By the forces that set off that motion, the phonons' mean energy is 31 meV, and so the Huang–Rhys factor is 8.3. That makes the band 0.21 eV wide at half its height in the cold, and 0.29 eV at 300 K. The two states' parabolas cross 2.7 eV up, which is the classical barrier to capture without light. Any error in HSE06's gap passes into these energies. Stiff modes rule the phonons' mean energy, so the Huang–Rhys factor is a lower bound. This isn't the light of a transition within Cu's own d or f shells, which wasn't calculated. This hybrid's light, as it's calculated here, wasn't checked against measurement.", "Where Cu has a partly filled d or f shell, its levels are less sure, since its starting structures and spins come from semilocal functionals, and a hybrid too can misplace such a shell.", "The level (+1/0) lies so near the valence-band top that the charge +1 may not be stable. HSE06 often makes so wide a gap too narrow, by a few tenths of an eV or, in the widest, by over 2 eV, so levels may lie further from one edge or both than is given, and one just inside the true gap may be missed.", "Only the nearest neighbours are listed, so longer bonds may be left out."], "on DD-RSH-CAM": ["Our DFT code then relaxed the perfect cell and six of the defect's structures in DD-RSH-CAM, on the same lattice but without dispersion forces. The perfect cell's atoms moved by up to 0.02 Å, which gained 0.04 eV, and the defect's structures were given the same moves beforehand. The valence-band top and the gap of 3.75 eV are DD-RSH-CAM's by our DFT code for the crystal's own cell, whose atoms were relaxed likewise, but on a k-mesh and with its symmetry kept. That widened the gap by 0.01 eV. DD-RSH-CAM's share of exact exchange falls from 100% at short range to 19% at long range, which is the inverse of the crystal's electronic permittivity, and is half way between at 0.4 Å.", "At each structure's end our DFT code searched for a lower electronic state, with the net spin free. The atoms were held in that search, so it can miss a state that is lower only once they have moved. For the states that count it found none more than 0.03 eV lower.", "At a charge of +1 the defect was also relaxed from the structure and spin that it has in HSE06, which gave no clearly lower state that it holds tightly.", "With r²SCAN+rVV10, VASP also relaxed the states that are stable or nearly so in a larger supercell, of 96 atoms whose images lie 14.2 Å apart, and corrected them likewise. That changed their energies by −0.10 eV at +1, +0.02 eV at 0 and −0.02 eV at −1. One more state was run in that cell, but at a charge of +2, a carrier that was held in the first cell didn't stay localised there by our test, which can be too strict, so its energy is less sure. DD-RSH-CAM wasn't run in that cell, and its energies at those charges are given the same changes. A still larger cell might move a level by up to as much again, either way. Any other charge takes the change of the nearest one that was repeated.", "Its levels in DD-RSH-CAM aren't settled, since at a charge of +1 a carrier has a wide orbital, which in so small a cell gains up to 0.3 eV too much by exchange with itself.", "Counting from the valence-band top, the study from r²SCAN+rVV10's energies, in HSE06's gap of 2.9 eV, has (+1/0) at 0.38 eV; (0/−1) at 1.14 eV.", "These further numbers aren't settled. By DD-RSH-CAM's own states, at +3, +2, +1, 0 and −1, (+1/0) lies 0.10 eV above the valence-band top, and (0/−1) lies 1.52 eV below the conduction-band bottom. The energy of so spread a hole depends on the cell. At its one k-point, the perfect crystal's highest filled level lies 0.27 eV below the valence-band top, and the hole gains up to 0.33 eV by exchange with itself."]}, "run_times": ["HSE06 single point, with a search for lower states, in our DFT code, 2 runs (48 atoms): 85 to 156 s each on 8 vCPUs (AMD EPYC, Intel Xeon).", "HSE06 relaxation, with a search for lower states, in our DFT code, 6 runs (48 atoms): 118 to 2,350 s each on 8 vCPUs (AMD EPYC, Intel Xeon).", "HSE06 band edges of the host in our DFT code, 2 runs (4 atoms): 14 to 16 s each on 16 vCPUs (Intel Xeon).", "HSE06 relaxation of the host's own cell in our DFT code (4 atoms): 27 s on 8 vCPUs (Intel Xeon).", "DD-RSH-CAM single point, with a search for lower states, in our DFT code (48 atoms): 290 s on 8 vCPUs (AMD EPYC).", "DD-RSH-CAM relaxation, with a search for lower states, in our DFT code, 7 runs (48 atoms): 184 to 3,978 s each on 8 vCPUs (AMD EPYC, Intel Xeon).", "DD-RSH-CAM band edges of the host in our DFT code, 2 runs (4 atoms): 7 to 30 s each on 16 vCPUs (AMD EPYC, Intel Xeon).", "DD-RSH-CAM relaxation of the host's own cell in our DFT code (4 atoms): 16 s on 8 vCPUs (Intel Xeon).", "HSE06 single point of a reference in our DFT code, 2 runs (1 to 2 atoms): 14 to 20 s each on 8 vCPUs (AMD EPYC).", "r²SCAN+rVV10 single point, with a search for lower states, in our DFT code, 4 runs (48 atoms): 36 to 142 s each on 8 vCPUs (AMD EPYC, Intel Xeon).", "r²SCAN+rVV10 single point of a reference in our DFT code, 2 runs (1 to 2 atoms): 3 to 4 s each on 8 vCPUs (AMD EPYC).", "G₀W₀ of the host in our DFT code (4 atoms): 22 s on 16 vCPUs (Intel Xeon).", "G₀W₀ of a doped supercell in our DFT code (48 atoms): 126 s on 16 vCPUs (AMD EPYC)."]}